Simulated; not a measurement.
{"material": "amorphous SiO₂/largely crystalline HfO₂ with an oxide layer of 50% Lu and 50% Y", "family": "dipole layers between amorphous silica and largely crystalline hafnia", "design": {"dopant": "Lu", "codopant": "Y", "share": 50}, "added_cations_1e14_per_cm2": {"Lu": 3.63, "Y": 3.63}, "method": "Learned potentials made this structure. NEP89 quenched the two films, and PET-MAD relaxed them, and then, with every mass set to 25 u, melted the middle of the stack at 5000 K, held it at 3200 K for 4.5 ps, cooled it to 1400 K in 9 ps and then to 100 K, and relaxed it. r²SCAN at 500 eV (PAW, Γ point, dipole correction) then relaxed it for up to 12 steps, towards 0.12 eV/Å. Atoms tagged 0 stayed where the potentials put them, and those tagged 2 moved as one body. The undoped stacks' and crystalline oxides' values were calculated beforehand in the DFT code, with the same PAW files. A threshold shift is the vacuum step of a blank, which is the same stack with a layer of HfO₂, less this stack's.", "check_against_measurements": "This method missed its check: for six elements, differences between mean shifts were 0.32 V off, where 0.25 was allowed and predicting no change gives 0.44. That supports a large change's direction, and not its size. The other quantities are unchecked. No measured shift was compared for Lu. Measured with Y alone, in other stacks: −0.14 V for 0.1 nm of its oxide, and −0.22 V for 0.7 nm (Zheng et al., IEEE Transactions on Electron Devices, 2022).", "limits": "There is no silicon channel, gate metal or fixed charge, and the layer was put at the interface by hand. The potentials have no explicit long-range electrostatics. PET-MAD's energies favour large dipoles more than r²SCAN's do, so it probably exaggerates differences between layers. The slab's free faces can set its gap. The melt's height is fixed by an assumed volume for each oxide, which the added thickness mostly repeats.", "note": "This is one small glass. Its step scatters from glass to glass by 0.6 to 1.2 V, depending on the layer, so only the mean of many is a prediction. A state's shares are as the DFT code divides it among the atoms, and another division would give other shares.", "zero_of_the_shifts": "The blank only adds HfO₂ to HfO₂, which should shift nothing, yet its vacuum step lies 0.26 ± 0.05 V from that of the stack with no layer, for an unknown cause. So the zero of these shifts is unsure by about that much, and those from the blank were mostly more negative than the measured ones.", "threshold_shift_of_all_cells_V": {"mean": -0.373, "standard_error": 0.077, "cells": 128, "mean_from_the_stack_with_no_layer": -0.108}, "r2SCAN": {"vacuum_step_hafnia_less_silica_eV": -1.082, "slab_gap_eV": 4.246, "highest_filled_state_shares": {"Si": 0.0, "O": 0.94, "Hf": 0.05, "Lu": 0.0, "Y": 0.0}, "lowest_empty_state_shares": {"Si": 0.0, "O": 0.39, "Hf": 0.6, "Lu": 0.0, "Y": 0.0}, "threshold_shift_V": -0.397, "largest_force_left_eV_per_angstrom": 0.064, "dopants": {"Lu": {"effective_coordination_number": 4.37, "oxygen_bond_angstrom": 2.156, "share_of_its_oxygens_on_Si": 0.69, "share_of_its_oxygens_on_Hf": 0.19}, "Y": {"effective_coordination_number": 5.35, "oxygen_bond_angstrom": 2.277, "share_of_its_oxygens_on_Si": 0.47, "share_of_its_oxygens_on_Hf": 0.63}}, "Si_O_Si_bridges": 40, "oxygens_on_one_Si": 16, "O_O_bonds": 0}, "structure_from_the_learned_potentials": {"cell_angstrom": [10.5, 10.5, 29.0], "elements": "Si O Si O O O O O O Si O O Si O O O Si O O O Si O O O Si O O O O O Si O Si Si Si Si Si Si O O O O O Si Si O O O Si O O Si O Si Si O O Si O Si O O O O Si O O O O O Si O O Hf O O O O O O O O Hf Hf O Hf O O Hf O O O O O O O O O Hf Hf Hf Hf Hf Hf Hf O Hf O O O O O Hf Hf Hf Hf O O O Hf O O O Hf O O O Hf O O O O O Hf Hf O O O O Hf O Hf O O Lu O O O O O Y O Y O O O Lu O Y Y Lu O Lu O", "tags": "00101001100001000111111100000101000011100011011011010110011001000110111021122122111211212121211222121211122111121121221122221122221212211212122111111111111111111111", "positions_angstrom": [[4.132, 8.754, 5.868], [2.688, 8.373, 5.167], [0.929, 10.087, 12.193], [7.721, 10.191, 6.23], [6.692, 3.861, 14.185], [3.812, 10.216, 6.476], [1.936, 1.716, 5.987], [3.99, 3.371, 9.976], [4.397, 9.299, 11.95], [5.612, 3.394, 6.58], [0.353, 2.418, 8.077], [10.269, 0.332, 6.583], [8.254, 7.881, 8.404], [9.525, 2.832, 10.262], [8.756, 3.938, 7.839], [3.432, 5.638, 8.287], [9.342, 2.672, 8.67], [1.673, 2.505, 10.431], [3.046, 7.043, 12.16], [6.419, 2.84, 10.854], [4.214, 7.835, 11.289], [5.99, 5.269, 9.921], [8.957, 10.074, 15.724], [1.471, 6.476, 10.089], [0.407, 1.832, 6.538], [3.043, 1.366, 8.256], [9.001, 9.326, 8.387], [4.945, 4.82, 6.157], [0.233, 7.231, 5.488], [1.109, 8.683, 11.448], [9.237, 6.753, 5.927], [3.656, 7.793, 9.755], [8.638, 3.799, 6.212], [2.546, 6.866, 8.912], [3.883, 5.871, 6.732], [1.753, 7.31, 6.014], [1.478, 7.096, 11.62], [7.671, 0.364, 15.212], [3.728, 0.84, 10.593], [9.83, 2.774, 5.711], [2.514, 5.866, 5.836], [5.71, 3.415, 8.185], [0.106, 2.875, 12.679], [3.033, 3.293, 16.178], [7.04, 8.724, 6.01], [4.476, 3.593, 15.504], [0.131, 9.991, 13.602], [8.46, 1.379, 8.192], [5.582, 3.694, 9.773], [0.113, 0.627, 11.264], [4.424, 7.41, 6.756], [6.88, 6.303, 10.792], [5.634, 8.903, 5.206], [5.661, 4.676, 15.148], [0.264, 2.266, 11.189], [9.16, 6.843, 7.55], [8.917, 5.226, 5.499], [3.079, 2.053, 9.752], [7.808, 7.291, 9.841], [3.354, 1.25, 6.688], [6.888, 8.104, 7.532], [0.51, 6.47, 12.732], [7.098, 3.296, 5.915], [4.581, 2.198, 6.176], [8.854, 0.055, 7.342], [0.952, 3.548, 18.449], [8.272, 1.667, 14.344], [1.863, 7.658, 7.634], [7.797, 5.62, 11.893], [5.714, 7.23, 11.561], [3.852, 0.325, 12.109], [8.114, 7.74, 5.264], [9.122, 1.553, 23.779], [6.752, 1.291, 18.694], [8.202, 6.849, 18.142], [6.313, 1.55, 23.829], [9.123, 5.055, 23.777], [5.07, 1.709, 19.736], [1.383, 3.301, 22.018], [3.879, 8.551, 23.78], [0.189, 8.478, 19.784], [0.038, 5.151, 20.302], [1.501, 8.469, 18.106], [10.418, 10.3, 23.406], [6.633, 10.073, 14.27], [3.696, 3.304, 19.644], [3.874, 1.558, 23.775], [4.968, 4.749, 19.038], [7.751, 1.552, 22.306], [2.567, 1.522, 20.077], [3.914, 6.8, 21.82], [6.745, 1.08, 16.407], [9.129, 8.553, 23.78], [6.62, 5.052, 16.412], [8.413, 7.262, 14.291], [3.87, 5.055, 23.781], [6.312, 5.051, 23.83], [3.908, 3.308, 21.82], [6.895, 5.188, 18.482], [5.168, 6.802, 23.406], [7.023, 8.476, 18.349], [2.502, 5.053, 22.304], [9.687, 3.512, 19.778], [9.551, 6.776, 19.74], [3.923, 6.618, 19.581], [6.634, 3.302, 22.017], [10.42, 6.802, 23.402], [9.036, 4.352, 17.971], [6.931, 3.122, 18.087], [8.013, 1.531, 20.197], [10.467, 1.572, 19.578], [9.16, 3.3, 21.823], [0.306, 4.868, 17.071], [1.189, 1.546, 17.881], [7.75, 5.052, 22.306], [3.828, 10.462, 19.66], [9.162, 10.3, 21.822], [1.064, 5.052, 23.827], [10.19, 2.125, 16.584], [9.536, 10.246, 19.695], [1.063, 1.551, 23.833], [6.32, 8.553, 23.832], [6.637, 10.301, 22.014], [5.163, 3.302, 23.404], [2.769, 5.053, 20.191], [8.109, 8.527, 20.2], [6.638, 6.803, 22.019], [5.17, 10.3, 23.404], [1.387, 10.302, 22.018], [3.913, 10.298, 21.823], [2.959, 8.552, 19.999], [9.163, 6.803, 21.82], [3.206, 7.182, 17.767], [2.506, 8.553, 22.306], [2.499, 1.552, 22.307], [0.352, 10.169, 17.974], [7.944, 5.013, 20.193], [1.389, 6.804, 22.012], [3.267, 2.727, 17.705], [10.414, 3.3, 23.406], [6.371, 8.51, 16.464], [7.755, 8.552, 22.307], [1.07, 8.55, 23.829], [5.483, 9.989, 18.55], [6.565, 2.224, 12.806], [2.2, 4.718, 16.122], [1.278, 8.126, 16.049], [4.774, 1.25, 13.023], [2.157, 2.046, 15.606], [2.888, 10.322, 17.832], [4.807, 10.125, 16.263], [5.812, 7.067, 19.153], [3.093, 6.933, 15.548], [9.733, 4.631, 15.324], [5.021, 6.056, 14.632], [8.106, 10.245, 18.313], [6.29, 7.913, 14.409], [0.415, 6.625, 18.02], [8.123, 3.235, 16.152], [0.191, 1.622, 14.501], [9.986, 8.512, 14.956], [2.324, 0.269, 12.706], [9.234, 5.539, 13.373], [4.184, 8.638, 14.966]]}, "structure_after_r2SCAN": {"cell_angstrom": [10.5, 10.5, 29.0], "elements": "Si O Si O O O O O O Si O O Si O O O Si O O O Si O O O Si O O O O O Si O Si Si Si Si Si Si O O O O O Si Si O O O Si O O Si O Si Si O O Si O Si O O O O Si O O O O O Si O O Hf O O O O O O O O Hf Hf O Hf O O Hf O O O O O O O O O Hf Hf Hf Hf Hf Hf Hf O Hf O O O O O Hf Hf Hf Hf O O O Hf O O O Hf O O O Hf O O O O O Hf Hf O O O O Hf O Hf O O Lu O O O O O Y O Y O O O Lu O Y Y Lu O Lu O", "tags": "00101001100001000111111100000101000011100011011011010110011001000110111021122122111211212121211222121211122111121121221122221122221212211212122111111111111111111111", "positions_angstrom": [[4.132, 8.754, 5.868], [2.688, 8.373, 5.167], [0.866, 10.036, 11.933], [7.721, 10.191, 6.23], [6.78, 3.593, 13.836], [3.812, 10.216, 6.476], [1.936, 1.716, 5.987], [3.964, 3.424, 9.948], [4.346, 9.311, 11.822], [5.612, 3.394, 6.58], [0.353, 2.418, 8.077], [10.269, 0.332, 6.583], [8.254, 7.881, 8.404], [9.498, 2.898, 10.242], [8.756, 3.938, 7.839], [3.432, 5.638, 8.287], [9.342, 2.672, 8.67], [1.671, 2.573, 10.364], [3.024, 7.048, 12.136], [6.376, 2.73, 10.777], [4.205, 7.828, 11.259], [5.918, 5.261, 9.888], [8.963, 9.704, 15.378], [1.481, 6.389, 10.06], [0.407, 1.832, 6.538], [3.043, 1.366, 8.256], [9.001, 9.326, 8.387], [4.945, 4.82, 6.157], [0.233, 7.231, 5.488], [1.162, 8.676, 11.145], [9.237, 6.753, 5.927], [3.654, 7.78, 9.732], [8.638, 3.799, 6.212], [2.546, 6.866, 8.912], [3.883, 5.871, 6.732], [1.753, 7.31, 6.014], [1.477, 7.113, 11.529], [7.779, 0.094, 14.813], [3.74, 0.932, 10.626], [9.83, 2.774, 5.711], [2.514, 5.866, 5.836], [5.71, 3.415, 8.185], [0.113, 2.936, 12.56], [3.095, 3.135, 15.753], [7.04, 8.724, 6.01], [4.537, 3.438, 15.091], [0.002, 9.819, 13.256], [8.46, 1.379, 8.192], [5.562, 3.674, 9.764], [0.103, 0.666, 11.063], [4.424, 7.41, 6.756], [6.85, 6.274, 10.717], [5.634, 8.903, 5.206], [5.74, 4.488, 14.725], [0.268, 2.306, 11.09], [9.16, 6.843, 7.55], [8.917, 5.226, 5.499], [3.082, 2.096, 9.73], [7.776, 7.304, 9.826], [3.354, 1.25, 6.688], [6.888, 8.104, 7.532], [0.486, 6.583, 12.672], [7.098, 3.296, 5.915], [4.581, 2.198, 6.176], [8.854, 0.055, 7.342], [1.022, 3.351, 18.039], [8.418, 1.435, 14.026], [1.863, 7.658, 7.634], [7.786, 5.509, 11.717], [5.717, 7.232, 11.533], [3.77, 0.297, 12.098], [8.114, 7.74, 5.264], [9.16, 1.368, 23.306], [6.788, 1.098, 18.253], [8.248, 6.672, 17.66], [6.351, 1.366, 23.356], [9.16, 4.871, 23.304], [5.113, 1.521, 19.295], [1.421, 3.117, 21.544], [3.916, 8.367, 23.307], [0.235, 8.277, 19.349], [0.073, 4.975, 19.832], [1.558, 8.263, 17.668], [10.455, 10.115, 22.933], [6.817, 9.928, 13.685], [3.764, 3.134, 19.189], [3.911, 1.373, 23.302], [5.015, 4.578, 18.568], [7.788, 1.368, 21.833], [2.606, 1.339, 19.587], [3.952, 6.616, 21.347], [6.786, 0.839, 15.94], [9.166, 8.369, 23.306], [6.691, 4.884, 15.979], [8.438, 6.951, 14.001], [3.908, 4.871, 23.308], [6.35, 4.866, 23.357], [3.946, 3.124, 21.347], [6.943, 5.017, 18.026], [5.205, 6.617, 22.933], [7.073, 8.302, 17.851], [2.539, 4.869, 21.831], [9.737, 3.316, 19.332], [9.58, 6.594, 19.275], [3.981, 6.433, 19.104], [6.671, 3.118, 21.543], [10.458, 6.618, 22.928], [9.092, 4.158, 17.543], [6.964, 2.924, 17.635], [8.053, 1.365, 19.737], [10.521, 1.372, 19.179], [9.197, 3.116, 21.349], [0.383, 4.681, 16.683], [1.289, 1.344, 17.531], [7.788, 4.868, 21.832], [3.887, 10.278, 19.189], [9.2, 10.116, 21.349], [1.101, 4.868, 23.354], [10.237, 1.878, 16.243], [9.585, 10.048, 19.238], [1.1, 1.366, 23.36], [6.357, 8.369, 23.358], [6.674, 10.117, 21.541], [5.2, 3.118, 22.931], [2.824, 4.874, 19.724], [8.143, 8.339, 19.729], [6.676, 6.619, 21.546], [5.208, 10.116, 22.931], [1.424, 10.118, 21.544], [3.95, 10.114, 21.35], [3.001, 8.369, 19.522], [9.2, 6.619, 21.346], [3.254, 6.979, 17.302], [2.543, 8.369, 21.833], [2.537, 1.368, 21.834], [0.44, 9.979, 17.574], [7.981, 4.831, 19.734], [1.427, 6.619, 21.539], [3.338, 2.562, 17.269], [10.451, 3.116, 22.933], [6.404, 8.41, 15.987], [7.792, 8.368, 21.834], [1.107, 8.366, 23.356], [5.532, 9.799, 18.109], [6.58, 1.833, 12.648], [2.258, 4.553, 15.7], [1.373, 7.971, 15.609], [4.669, 1.089, 13.148], [2.225, 1.891, 15.188], [2.966, 10.175, 17.357], [4.8, 10.01, 15.782], [5.864, 6.887, 18.662], [3.143, 6.774, 15.046], [9.815, 4.407, 14.979], [5.108, 5.858, 14.171], [8.157, 10.072, 17.87], [6.4, 7.722, 13.979], [0.441, 6.465, 17.554], [8.189, 3.016, 15.77], [0.276, 1.439, 14.218], [10.051, 8.192, 14.525], [2.205, 0.228, 12.585], [9.32, 5.242, 13.068], [4.258, 8.473, 14.517]]}, "run_times": ["melt and quench of 2 cells with the learned potential PET-MAD, 64 runs (164 atoms): 2,047 to 5,212 s each on 4 vCPUs (AMD EPYC, Intel Xeon).", "r²SCAN relaxation, 128 runs (164 atoms): 135 to 1,045 s each on 16 vCPUs (AMD EPYC, Intel Xeon).", "HSE06 single point, 4 runs (164 atoms): 810 to 1,024 s each on 16 vCPUs (Intel Xeon)."]}